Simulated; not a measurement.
{"layers_of": "vtms", "formula": "SiC5H12", "series": "Only the coverage changes.", "abbreviations": {"vtms": "vinyltrimethylsilane, SiC5H12"}, "face": "Cu(111)", "about": "Part of a network of reactions for the thermal atomic layer deposition of Cu on itself. The slab was cut from the crystal at rev-vdW-DF2's lattice (a = 3.608 Å), and is 6.2 Å thick, with its lowest 50% of atoms held. In rev-vdW-DF2's tests of this slab with Cl, CO and an adatom, a finer k-mesh than the energies' moved an energy of adsorption by up to 0.02 eV (1.4%), a wider cell (where the site was the same) by 0.03 eV (2.2%), and more held layers by 0.04 eV (3.0%), where the percentages are of those energies' mean size.", "method": "Plane-wave PAW DFT in our DFT code. rev-vdW-DF2 made the structures and vibrations, from starts that learned potentials proposed, and r²SCAN+rVV10, optB88-vdW and RPBE are single points on those structures. optB88-vdW is close kin to rev-vdW-DF2, so their agreement shows little. RPBE has no dispersion, so it binds large fragments too weakly, to the slab and to each other. A star marks what is adsorbed. Energies are electronic, with no zero-point energy unless they say so. PET-MAD ran with D3 dispersion. The slab is Cu100, with its lowest 50 atoms held, in a cell of 1.41 nm² by 25 Å, with a dipole correction. Its k-mesh is 2×2 shifted for structures and 3×3 shifted for energies, which are extrapolated from a Gaussian smearing of 0.2 eV. Each energy had a search for lower electronic states. rev-vdW-DF2's also tested for a magnet, and the other methods have spin only where it found one. Each layer is the lowest that was found with every copy whole and touching the slab, and with no atom of the slab over about 1.8 Å from its site. It has to repeat with the cell, so an order that doesn't fit is missed. Copies may not come within bonding distance, of about 1.25 single bonds, except by metal, Si or B atoms, or as bare P. Nothing here tests a layer against breaking up, or against a compound of the film. The cell holds only a few copies, and some counts can't pack evenly in it. So where the binding jumps, and by how much, depends on the cell as well as on the ligand. ", "known_errors": ["Against 9 binding energies of H, O and small molecules on Ru, Rh and Ir, derived from measurements, the mean absolute error was 0.33 eV (29% of the mean size) in rev-vdW-DF2, 0.49 (43%) in r²SCAN+rVV10, 0.33 (29%) in optB88-vdW and 0.29 (25%) in RPBE. In rev-vdW-DF2, all of them were too strong. RPBE's error is mostly that of NH₃ and two alkanes, which it binds too weakly or not at all. In rev-vdW-DF2, 7 differences between them of over 0.2 eV (0.61 on average) were 25% off, and 100% had the right sign. So rev-vdW-DF2 missed our pass mark (0.2 eV and 25%, with differences under 50% off and 85% right in sign). Trends between faces are barely tested. No measured case had a halogen, a precursor or a large ligand, or was on Mo or a compound.", "Against the 7 densest layers seen in vacuum on Ru and Rh, the mean absolute error was 0.10 of a layer (17% of the mean size) in rev-vdW-DF2, 0.14 (23%) in r²SCAN+rVV10, 0.10 (17%) in optB88-vdW and 0.08 (14%) in RPBE. Ours end where one more molecule binds by under 30 kT, partly at assumed temperatures, and Cl's and Br's were 56% and 31% too dense in rev-vdW-DF2, though slow sticking may limit the measured ones. Against 2 measured falls of binding with coverage on Ru, the mean absolute error was 0.18 eV (41% of the mean size) in rev-vdW-DF2, 0.15 (34%) in r²SCAN+rVV10, 0.18 (40%) in optB88-vdW and 0.07 (16%) in RPBE. So rev-vdW-DF2 met our pass mark (20% in the layers, and 0.2 eV and 50% in the falls). No measured case was of a large ligand, or on Mo or a compound.", "For 42 random fragments and faces, a search twice as long from another seed differed by 0.010 eV a copy on average over 216 counts (4% of their mean change with coverage), and 0.24 at worst, where no atom of the slab had moved by over 0.8 Å. Where one had, it was 0.037 eV a copy on average over 69 counts (11% of their mean change with coverage), and 0.23 at worst.", "In 54 random cases with no spin in the narrower cells, VASP's r²SCAN+rVV10 gave the changes in a copy's mean energy with coverage within 0.011 eV of this program's on average (2.4% of their mean size), and 0.05 eV at worst."], "search": "At each count the learned potential PET-MAD began 80 to 96 relaxations, of ordered and random arrangements and of changes to the lowest. Another learned potential also ranked the lowest, with short anneals. DFT relaxed up to 5 of each count, and a lower one may exist.", "reaction": "vtms(g) → vtms*", "how_to_read": "A further copy's energy is the mean for those added since the row before. Structures have z from the clean slab's highest atom, and leave out H. Distances between copies leave out H.", "clean_face_in_rev-vdW-DF2": {"sides_Å": [[12.76, 0.0], [-6.38, 11.05]], "repeats_of_its_smallest_cell": 25, "work_function_eV": 5.04, "highest_atoms_Å": "Cu 0.00 1.47 -2.06; Cu -1.28 3.68 -2.06; Cu -2.55 5.89 -2.06; Cu -3.83 8.10 -2.06; Cu -5.10 10.31 -2.06; Cu 2.55 1.47 -2.06; Cu 1.27 3.68 -2.06; Cu 0.00 5.89 -2.06; Cu -1.28 8.10 -2.06; Cu -2.55 10.31 -2.06; Cu 5.10 1.47 -2.06; Cu 3.83 3.68 -2.06; Cu 2.55 5.89 -2.06; Cu 1.27 8.10 -2.06; Cu 0.00 10.31 -2.06; Cu 7.65 1.47 -2.06; Cu 6.38 3.68 -2.06; Cu 5.10 5.89 -2.06; Cu 3.83 8.10 -2.06; Cu 2.55 10.31 -2.06; Cu 10.20 1.47 -2.06; Cu 8.93 3.68 -2.06; Cu 7.65 5.89 -2.06; Cu 6.38 8.10 -2.06; Cu 5.10 10.31 -2.06; Cu 1.27 0.74 0.00; Cu 0.00 2.95 0.00; Cu -1.28 5.16 0.00; Cu -2.55 7.37 0.00; Cu -3.83 9.57 0.00; Cu 3.82 0.74 0.00; Cu 2.55 2.95 0.00; Cu 1.27 5.16 0.00; Cu 0.00 7.37 0.00; Cu -1.28 9.57 0.00; Cu 6.37 0.74 0.00; Cu 5.10 2.95 0.00; Cu 3.82 5.16 0.00; Cu 2.55 7.37 0.00; Cu 1.27 9.57 0.00; Cu 8.93 0.74 0.00; Cu 7.65 2.95 0.00; Cu 6.37 5.16 0.00; Cu 5.10 7.37 0.00; Cu 3.82 9.57 0.00; Cu 11.48 0.74 0.00; Cu 10.20 2.95 0.00; Cu 8.93 5.16 0.00; Cu 7.65 7.37 0.00; Cu 6.37 9.57 0.00"}, "layers": [{"copies": 1, "per_nm²": 0.7, "each_further_copy_eV": {"rev-vdW-DF2": -0.63, "r²SCAN+rVV10": -0.94, "optB88-vdW": -0.7, "RPBE": 0.57, "range": "1.51 eV, 213% of their mean size (0.31 eV without RPBE)", "signs": "differ, but only by RPBE's"}, "in_rev-vdW-DF2": {"copies_by_their_bonds": {"C to 1 Cu (×2)": 1}, "bonds_to_the_slab_Å": {"C–Cu": "2.21 to 2.25"}, "mean_bader_charge_e": -0.07, "work_function_eV": 4.39, "largest_move_of_a_slab_atom_Å": 0.27, "structure_Å": "C 0.80 2.16 2.21; C -0.40 2.83 2.44; Si -0.49 4.36 3.55; C -2.04 5.38 3.27; C -0.58 3.61 5.28; C 1.06 5.40 3.41"}}, {"copies": 2, "per_nm²": 1.4, "each_further_copy_eV": {"rev-vdW-DF2": -0.65, "r²SCAN+rVV10": -0.91, "optB88-vdW": -0.77, "RPBE": 0.64, "range": "1.55 eV, 209% of their mean size (0.26 eV without RPBE)", "signs": "differ, but only by RPBE's"}, "mean_of_all_copies_eV": {"rev-vdW-DF2": -0.64, "r²SCAN+rVV10": -0.93, "optB88-vdW": -0.73, "RPBE": 0.6}, "in_rev-vdW-DF2": {"copies_by_their_bonds": {"C to 1 Cu (×2)": 2}, "bonds_to_the_slab_Å": {"C–Cu": "2.22 to 2.25"}, "to_the_nearest_other_copy_Å": "3.91", "mean_bader_charge_e": -0.09, "work_function_eV": 4.02, "largest_move_of_a_slab_atom_Å": 0.29, "structure_Å": "C 5.51 8.85 2.23; C 6.76 9.41 2.47; Si 6.98 10.92 3.59; C 7.05 10.14 5.31; C 8.59 11.84 3.30; C 5.49 12.07 3.50; C 6.82 2.28 2.26; C 8.12 2.73 2.47; Si 8.50 4.21 3.58; C 8.49 3.45 5.31; C 10.21 4.95 3.29; C 7.17 5.52 3.46"}}, {"copies": 3, "per_nm²": 2.1, "each_further_copy_eV": {"rev-vdW-DF2": -0.67, "r²SCAN+rVV10": -0.96, "optB88-vdW": -0.82, "RPBE": 0.86, "range": "1.82 eV, 220% of their mean size (0.29 eV without RPBE)", "signs": "differ, but only by RPBE's"}, "mean_of_all_copies_eV": {"rev-vdW-DF2": -0.65, "r²SCAN+rVV10": -0.94, "optB88-vdW": -0.76, "RPBE": 0.69}, "in_rev-vdW-DF2": {"copies_by_their_bonds": {"C to 1 Cu (×2)": 3}, "bonds_to_the_slab_Å": {"C–Cu": "2.20 to 2.26"}, "to_the_nearest_other_copy_Å": "3.67 to 3.72", "mean_bader_charge_e": -0.12, "work_function_eV": 3.79, "largest_move_of_a_slab_atom_Å": 0.29, "structure_Å": "C -2.26 8.49 2.23; C -2.16 7.13 2.47; Si -3.37 6.23 3.60; C -2.67 6.56 5.32; C -5.08 6.98 3.49; C -3.38 4.37 3.33; C 4.66 8.72 2.18; C 3.43 9.33 2.43; Si 3.28 10.81 3.58; C 3.25 10.02 5.30; C 4.79 11.93 3.46; C 1.68 11.75 3.36; C 1.41 2.70 2.23; C 2.58 3.42 2.46; Si 3.93 2.77 3.60; C 3.30 3.20 5.32; C 4.11 0.91 3.46; C 5.56 3.67 3.35"}}, {"copies": 4, "per_nm²": 2.8, "each_further_copy_eV": {"rev-vdW-DF2": -0.24, "r²SCAN+rVV10": -0.49, "optB88-vdW": -0.41, "RPBE": 1.81, "range": "2.30 eV, 312% of their mean size (0.25 eV without RPBE)", "signs": "differ, but only by RPBE's"}, "mean_of_all_copies_eV": {"rev-vdW-DF2": -0.55, "r²SCAN+rVV10": -0.83, "optB88-vdW": -0.67, "RPBE": 0.97}, "in_rev-vdW-DF2": {"copies_by_their_bonds": {"C to 1 Cu (×2)": 3, "C to 1 Cu; C to 2 Cu": 1}, "bonds_to_the_slab_Å": {"C–Cu": "2.15 to 2.32"}, "to_the_nearest_other_copy_Å": "3.40 to 3.65", "mean_bader_charge_e": -0.16, "work_function_eV": 3.62, "largest_move_of_a_slab_atom_Å": 0.32, "structure_Å": "C -2.09 0.41 2.26; C -0.72 0.61 2.42; Si -0.04 1.98 3.52; C -0.45 1.39 5.27; C -0.87 3.64 3.24; C 1.83 2.11 3.39; C 8.76 6.31 1.98; C 7.50 6.81 2.39; Si 7.48 8.00 3.84; C 8.13 6.98 5.31; C 8.67 9.42 3.57; C 5.75 8.56 4.32; C 5.35 0.10 2.22; C 6.56 0.70 2.55; Si 6.61 2.21 3.68; C 6.23 1.52 5.40; C 5.32 3.51 3.28; C 8.32 2.98 3.71; C 3.67 7.01 2.12; C 2.56 7.80 2.41; Si 1.33 7.31 3.76; C 1.57 8.65 5.06; C 1.87 5.64 4.43; C -0.49 7.26 3.31"}}], "denser_layers": "With 5 copies DFT's relaxations left no such layer: a copy rose out of contact with the slab (7 starts). So the last row is where the search ended, and a real layer may saturate before or after it.", "lower_structures": ["In rev-vdW-DF2, with 4 in the cell, a start in which a copy rose out of contact with the slab ended 0.29 eV a cell lower, so that layer is at best metastable."], "whether_the_methods_agree_on_further_copies": {"margin_eV": 0.05, "on_each_member's_sign": {"agree": 0, "disagree": 4}, "on_each_pair's_order": {"agree": 3, "disagree": 2, "too_close_to_tell": 1}}, "run_times": ["a search for a fragment's layers with the learned potential PET-MAD (208 atoms): 5,177 s on 16 vCPUs (Intel Xeon).", "anneals by molecular dynamics, and relaxations with a learned potential, and not DFT, 5 runs (118 to 190 atoms): 113 to 162 s each on one shared H100.", "relaxations with a learned potential, and not DFT, 5 runs (118 to 190 atoms): 2 to 6 s each on one shared H100.", "rev-vdW-DF2 relaxation of a slab in our DFT code, 26 runs (100 to 190 atoms): 52 to 3,646 s each on 16 vCPUs (AMD EPYC, Intel Xeon).", "rev-vdW-DF2 single point on a slab in our DFT code, with a search for lower electronic states, 3 runs (100 to 118 atoms): 39 to 812 s each on 16 vCPUs (AMD EPYC, Intel Xeon).", "r²SCAN+rVV10 single point on a slab in our DFT code, with a search for lower electronic states, 5 runs (100 to 172 atoms): 264 to 1,616 s each on 16 vCPUs (AMD EPYC, Intel Xeon).", "optB88-vdW single point on a slab in our DFT code, with a search for lower electronic states, 5 runs (100 to 172 atoms): 110 to 278 s each on 16 vCPUs (AMD EPYC, Intel Xeon).", "RPBE single point on a slab in our DFT code, with a search for lower electronic states, 5 runs (100 to 172 atoms): 79 to 138 s each on 16 vCPUs (AMD EPYC, Intel Xeon).", "a run of our DFT code that needed more memory, 3 runs (136 to 172 atoms): 561 to 1,153 s each on 16 vCPUs (AMD EPYC, Intel Xeon).", "rev-vdW-DF2 single point on a slab in our DFT code, with a search for lower electronic states, 3 runs (136 to 172 atoms): 351 to 453 s each on 32 vCPUs (AMD EPYC, Intel Xeon)."]}